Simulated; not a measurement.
{"formula": "Ca4PtO6", "space_group": "R-3c", "property": "spin–orbit splittings at the band edges", "method": {"name": "r²SCAN with spin–orbit coupling", "program": "dft", "known_error": "In our tests on 11 semiconductors with no atom heavier than tellurium, r²SCAN's split-off energies were typically 5% under the measured ones (in Carrier and Wei, arXiv:cond-mat/0403409), while its gaps are usually too narrow, and its spin splittings have had only one test against measurement (Sakano et al., arXiv:1205.3005)."}, "notes": ["The bands, and so the gap, were made self-consistent with spin–orbit coupling, with no atom moved.", "The crystal has an inversion, which with time reversal keeps every level twofold, so no band's spins are split.", "Coordinates of k are in the reciprocal axes of the conventional cell.", "The remaining notes are on the crystal's structure and ground state.", "In our tests on compounds of Rh, Ir, Pd, Pt or Au with oxygen or a halogen, the gap in r²SCAN was typically 30 to 50% narrower than HSE06's, which may itself be too wide."], "values": {"r²SCAN_gap_without_the_coupling_eV": 2.86, "r²SCAN_gap_with_the_coupling_eV": 2.8, "valence_top_at": "near k = (0, 0.63, 0.81)", "conduction_bottom_at": "Γ", "valence_spin_splitting_meV": 0, "valence_spin_splitting_coefficient_α_eV_Å": 0, "conduction_spin_splitting_meV": 0, "conduction_spin_splitting_coefficient_α_eV_Å": 0}, "structure": {"cell": {"a": 9.317, "c": 11.209}, "sites": [["Ca", "6a", 0, 0, 0.25], ["Ca", "18e", 0.3634, 0, 0.25], ["Pt", "6b", 0, 0, 0], ["O", "36f", 0.0335, 0.1924, 0.3951]], "relaxed_in": "r²SCAN", "starting_structure": "a measured one from the Crystallography Open Database"}, "ground_state": {"method": "r²SCAN", "program": "dft", "energy_above_hull_meV_per_atom": 5, "magnetic_order": "none"}, "notes_on_the_results": {"notes": ["Without the coupling, the valence edge at the zone-boundary point k = (0.5, 0.5, 0) has three levels within 461 meV. With it, the second pair of levels there lies 114 meV lower than the first, and the third 566 meV lower. The closest fit to one threefold level has a split-off energy of 266 meV. That doesn't count as a value, since levels so far apart may be unrelated, and fit by chance.", "Without the coupling, the conduction edge isn't a threefold level that lies clear of the other bands, so it gets no split-off energy."]}, "run_times": {"this_property": ["r²SCAN+SOC single point with band energies (22 atoms, 32 k-points, with a search for the band edges): 2.7 min on 16 vCPUs (AMD EPYC)."]}}